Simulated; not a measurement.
{"formula": "Cs2PuCl6", "space_group": "P-3m1", "property": "effective masses", "method": {"name": "r²SCAN+rVV10 without spin–orbit coupling or phonons, as the bare bands' conductivity masses, averaged over each edge's carriers at 300 K", "program": "The DFT code and BoltzTraP2 26.3.1"}, "notes": ["A carrier's mass is the harmonic mean over directions.", "The distance to the next band is the least at one k-point, among the states within 0.1 eV of the edge.", "The masses are averaged over magnetic domains.", "A density-of-states mass is that of one band with both spins which would hold as many carriers.", "The moments are held in their order, which a real crystal may have lost at 300 K. Another order, even of nearly the same energy, can halve or double a heavy mass.", "Values are capped at 50 mₑ. A heavier mass is only rough, and the interpolation's noise can make it far too light.", "In reality an actinide's 5f bands are much changed by spin–orbit coupling and by correlation, which are left out, so the figures for any edge that is made of them are only a rough guide.", "The remaining notes are on the crystal's structure and ground state.", "A partly filled 5f shell has several states in r²SCAN, and a calculation can end in one that is up to 0.1 eV per atom above the lowest, with another gap and another ranking of the magnetic orders.", "r²SCAN puts the filled 5f levels of plutonium too high and the empty ones too low, so the real gap may be much wider than r²SCAN's, as it was by 1.5 to 2 eV in our tests of three dioxides.", "r²SCAN+rVV10 can choose the wrong magnetic order, or give one to a crystal that really has none."], "caution": "Some of these results are doubtful; see the notes after them.", "values": {"electron_mass_mₑ": 36, "electron_masses_by_direction_mₑ": {"in the ab plane": 25, "along c": "over 50"}, "electron_density_of_states_mass_mₑ": 11, "effective_density_of_conduction_states_at_300_K_per_cm3": 9.7e+20, "conduction_bottom_at": "M", "distance_to_the_next_conduction_band_of_its_spin_eV": 0.13, "distance_to_the_conduction_bottom_of_the_other_spin_eV": 1.06, "hole_mass_mₑ": 4.3, "hole_masses_by_direction_mₑ": {"in the ab plane": 3.2, "along c": 14}, "hole_density_of_states_mass_mₑ": 4.9, "effective_density_of_valence_states_at_300_K_per_cm3": 2.7e+20, "valence_top_at": "L", "distance_to_the_next_valence_band_of_its_spin_eV": 0.0, "distance_to_the_valence_top_of_the_other_spin_eV": 0.73}, "structure": {"cell": {"a": 7.413, "c": 5.943}, "sites": [["Cs", "2d", "1/3", "2/3", 0.2638], ["Pu", "1a", 0, 0, 0], ["Cl", "6i", 0.1691, 0.8309, 0.7602]], "relaxed_in": "r²SCAN+rVV10", "starting_structure": "a measured one from the Crystallography Open Database"}, "ground_state": {"method": "r²SCAN+rVV10", "program": "dft", "energy_above_hull_meV_per_atom": 0, "magnetic_order": "ferromagnetic", "kind_of_order_is_decided_in_this_method": false}, "notes_on_the_results": {"notes": ["The conduction band comes within 0.02 eV of its bottom at L too.", "Electrons, whose edge lies at M: 25.3 mₑ in the ab plane and 260 along c, with a harmonic mean of 36.2. Their band comes within 0.02 eV of that edge at L, where the gap counts as direct. Their density-of-states mass, that of one band with both spins which would hold as many carriers as all their valleys do, is 11.4 mₑ. At the edge's own wavevector, the next band of its spin lies 0.22 eV higher. Among the states within 0.1 eV of the edge, that vertical distance falls to about 0.13 eV. The other spin's edge lies about 1.06 eV higher.", "The gap of these bands, 1.21 eV, is well under HSE06's, 2.70, so their edges may be other states than the real ones, or have other shapes.", "The remaining notes are on the crystal's structure and ground state.", "The ground state's moments on plutonium are the spins alone, without the orbital moments that spin–orbit coupling brings. The real moments on plutonium, and their order, may be quite different, or they may vanish.", "The magnetic order is undecided, since an order that lay near or below parallel spins in rougher runs has no final run on this structure.", "A distortion to a lower symmetry strains the crystal by up to 0.6% and shifts atoms by up to 0.02 Å, which is averaged out in the structure that is given."], "on_the_method": {"known_error": "We have no test on magnets or on bands as narrow as its electrons' and holes', whose masses depend strongly on the functional, and whose real carriers often hop as small polarons."}}, "run_times": {"this_property": ["r²SCAN+rVV10 single point with band energies, 5 runs (9 atoms, 150 k-points, spin-polarised): from 61 s (bands at 57 k-points) to 77 s (bands at 256 k-points) on 16 vCPUs (AMD EPYC), summing to 5.8 min.", "BoltzTraP2, band interpolation and Boltzmann transport (9 atoms, 7 bands, 565 irreducible k-points): 8 s on 4 vCPUs (AMD EPYC).", "Together these used 93 vCPU-minutes."]}}